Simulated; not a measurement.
{"formula": "IrPd3B2", "space_group": "Pm", "property": "Mössbauer parameters", "of": {"nucleus": "193Ir"}, "method": {"name": "r²SCAN", "program": "dft", "known_error": "These runs use's own PAW data, which differ from the ground state's."}, "notes": ["Spin–orbit coupling is left out, which can move the gradients at and beside Ir. In our tests it moved some heavy elements' by next to nothing, and Bi's in Bi₂Se₃ by over half."], "structure": {"cell": {"a": 4.827, "b": 3.211, "c": 4.903, "beta": 92.2}, "sites": [["Ir", "1a", 0, 0, 0], ["Pd", "1a", 0.2788, 0, 0.5066], ["Pd", "1b", 0.4954, 0.5, 0.9958], ["Pd", "1b", 0.7781, 0.5, 0.5017], ["B", "1a", 0.6474, 0, 0.7543], ["B", "1b", 0.1193, 0.5, 0.2301]], "relaxed_in": "r²SCAN", "starting_structure": "a calculated one from the Open Quantum Materials Database"}, "values": {"sites": {"Ir": {"isomer_shift_mm_per_s": -0.5, "quadrupole_splitting_mm_per_s": -1.94, "Vzz_1e21_V_per_m2": -12.4, "asymmetry": 0.3, "Vzz_axis": "towards a neighbouring B"}}}, "ground_state": {"method": "r²SCAN", "program": "dft", "energy_above_hull_meV_per_atom": 51, "magnetic_order": "none"}, "notes_on_the_results": {"notes": ["The parameters are for atoms at rest. Velocities are for the γ ray of 73 keV. The splitting has the sign of eQVzz, for the ground level's tabulated quadrupole moment Q of +751 mb (Stone, IAEA, INDC(NDS)-0833, 2021).", "By Löwdin's projections in the DFT code, Ir's d orbitals hold 7.95 electrons, and dxy + dx²−y² − (dxz + dyz)/2 − dz² is +0.22, with z along the axis of Vzz. These counts move charge from anions to cations, so they compare only between sites with like neighbours, and to about 0.03 electron. A positive imbalance makes Vzz more positive, but uneven p orbitals, which aren't counted, often outweigh it.", "The isomer shift is against Ir metal, from the density at the nucleus by a straight line that is fitted to the measured shifts of 7 sites. So few sites make the known error itself unsure, and five of them are complex ions, which we calculated in salts of our own choice."]}, "run_times": {"this_property": ["r²SCAN single point with electric field gradients (6 atoms, 5,184 k-points): 4.8 min on 4 vCPUs (Intel Xeon).", "r²SCAN single point with electric field gradients on a coarser k-mesh as a check (6 atoms, 2,420 k-points): 1.9 min on 4 vCPUs (Intel Xeon).", "r²SCAN single point (6 atoms, 1,100 k-points): 34 s on 4 vCPUs (Intel Xeon).", "Together these used 29 vCPU-minutes."]}}